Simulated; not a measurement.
{"formula": "TiRhAs", "space_group": "Pnma", "property": "optical response and colour of a metal", "method": {"name": "r²SCAN", "program": "dft", "known_error": "In our tests on 21 metals, its reflectance near 633 nm missed the measured one by 4 percentage points in the median, but by 19 to 28 in copper, TiN and AuAl₂, and in an earlier test by 38 in VN."}, "notes": ["The spectrum is that of independent particles, without local fields or spin–orbit coupling. The free electrons' damping isn't calculated, but taken as 0.1 eV. The transitions between bands are smeared by 0.1 eV, and their lifetimes, which would smooth peaks and dips, are left out.", "A reflectance is a flat surface's at normal incidence, and the colour is that of its mirror reflection in daylight. They and ε are means over polarisations. The film is free-standing and has that mean ε, and the sunlight is AM1.5G. The sphere is far smaller than the wavelength, and a value for a range is a mean over photon energy.", "The remaining notes are on the crystal's structure and ground state.", "A real form can lie above another if it is made at high pressure or temperature. DFT can also misrank two forms, as r²SCAN puts rutile above anatase, and hcp Co above bcc."], "caution": "Some of these results are doubtful; see the notes after them.", "values": {"unscreened_plasma_energy_of_free_electrons_eV": null, "polarisation_of_plasmon_and_onset": "none, as they are those of the mean ε", "lowest_plasmon_eV": null, "interband_onset_eV": null, "reflectance_percent": {"450 nm": 53, "550 nm": 53, "633 nm": 55, "650 nm": 55}, "permittivity_at_633_nm": {"ε1": 6.0, "ε2": 26}, "interband_ε2": {"0.5 eV": 41, "0.75 eV": 33, "1 eV": 39, "1.25 eV": 43, "1.5 eV": 31, "2 eV": 26, "3 eV": 15, "5 eV": 7.8}, "colour_CIELAB": {"L*": 78, "a*": 1, "b*": 1, "C*": 1}, "sunlight_absorbed_by_an_opaque_piece_percent": 44, "daylight_through_a_10_nm_film_percent": 19, "width_of_hyperbolic_range_eV": 0.0, "absorption_of_a_small_sphere_in_water_um2_per_um3": {"400 to 700 nm": 12, "700 to 1350 nm": 3.6}, "mean_interband_ε2_from_800_to_2500_nm": 38}, "structure": {"cell": {"a": 6.363, "b": 3.811, "c": 7.392}, "sites": [["Ti", "4c", 0.0318, 0.25, 0.1821], ["Rh", "4c", 0.1427, 0.25, 0.5643], ["As", "4c", 0.2485, 0.25, 0.8783]], "relaxed_in": "r²SCAN", "starting_structure": "a measured one from the Crystallography Open Database"}, "ground_state": {"method": "r²SCAN", "program": "dft", "energy_above_hull_meV_per_atom": 53, "magnetic_order": "none"}, "notes_on_the_results": {"notes": ["In this method it is a semimetal, whose few free carriers depend on how the Fermi level is smeared. Their plasma energy comes out about 1.1 eV (1.2 along a, 1.1 along b and 1.1 along c), which is too rough to count as a value, and the plasmon gets none either.", "Up to 8 eV, the mean ε₂ of the transitions between bands has a local peak of 42 at 1.2 eV. It is already over 1 at 0.3 eV, the lowest energy that is looked at, so no onset is given.", "At 633 nm, by axis, ε is 10 + 20i along a, −1.2 + 21i along b and 8.7 + 38i along c. Depending on the polarisation, it reflects 49% along a, 56% along b and 61% along c, a contrast of 12 points.", "The absorption of a small sphere of it in water has no strong, clear peak between 0.5 and 5 eV, but rises to 58 μm² per μm³ by 5 eV. The sphere's plasmon needs ε₁ near −3.5 and a small ε₂.", "From 2.87 eV to 4.69 eV, ε₁ is negative for one polarisation and positive for another, and that is the widest of several such stretches. But to count as hyperbolic it has to be larger in size than ε₂ in both, and no such range is 0.05 eV wide. Within that stretch it comes nearest at 3.84 eV, where ε is −0.66 + 11i along a, 2.3 + 11i along b and −3.6 + 14i along c.", "The remaining notes are on the crystal's structure and ground state.", "The crystal lies 53 meV per atom above another structure of this formula, one from OQMD in space group F-43m.", "The ground state's bands, in r²SCAN, touch or overlap only slightly, and that functional can close a real gap."]}, "run_times": {"this_property": ["r²SCAN single point with independent-particle optics (12 atoms, 320 k-points, 95 empty bands): 56 min on 4 vCPUs (AMD EPYC)."]}}